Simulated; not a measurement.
{"material": "amorphous SiO₂/largely crystalline HfO₂ with an oxide layer of 50% Sc and 50% V", "family": "dipole layers between amorphous silica and largely crystalline hafnia", "design": {"dopant": "Sc", "codopant": "V", "share": 50}, "added_cations_1e14_per_cm2": {"Sc": 3.63, "V": 3.63}, "method": "Learned potentials made this structure. NEP89 quenched the two films, and PET-MAD relaxed them, and then, with every mass set to 25 u, melted the middle of the stack at 5000 K, held it at 3200 K for 4.5 ps, cooled it to 1400 K in 9 ps and then to 100 K, and relaxed it. r²SCAN at 500 eV (PAW, Γ point, dipole correction) then relaxed it for up to 12 steps, towards 0.12 eV/Å. Atoms tagged 0 stayed where the potentials put them, and those tagged 2 moved as one body. The undoped stacks' and crystalline oxides' values were calculated beforehand in the DFT code, with the same PAW files. A threshold shift is the vacuum step of a blank, which is the same stack with a layer of HfO₂, less this stack's.", "check_against_measurements": "This method missed its check: for six elements, differences between mean shifts were 0.32 V off, where 0.25 was allowed and predicting no change gives 0.44. That supports a large change's direction, and not its size. The other quantities are unchecked. Measured with Sc alone, in other stacks: −0.05 V for a whole film of its oxide, with fixed charge taken out (Adachi et al., ECS Transactions 11(4), 157, 2007). No measured shift was compared for V.", "limits": "There is no silicon channel, gate metal or fixed charge, and the layer was put at the interface by hand. The potentials have no explicit long-range electrostatics. PET-MAD's energies favour large dipoles more than r²SCAN's do, so it probably exaggerates differences between layers. The slab's free faces can set its gap. The melt's height is fixed by an assumed volume for each oxide, which the added thickness mostly repeats.", "note": "This is one small glass. Its step scatters from glass to glass by 0.6 to 1.2 V, depending on the layer, so only the mean of many is a prediction. A state's shares are as the DFT code divides it among the atoms, and another division would give other shares.", "zero_of_the_shifts": "The blank only adds HfO₂ to HfO₂, which should shift nothing, yet its vacuum step lies 0.26 ± 0.05 V from that of the stack with no layer, for an unknown cause. So the zero of these shifts is unsure by about that much, and those from the blank were mostly more negative than the measured ones. This layer's mean shift is negative from the blank and positive from the stack with no layer, so the calculation doesn't show which way it moves a threshold.", "threshold_shift_of_all_cells_V": {"mean": -0.174, "standard_error": 0.071, "cells": 126, "mean_from_the_stack_with_no_layer": 0.092}, "r2SCAN": {"vacuum_step_hafnia_less_silica_eV": -1.342, "slab_gap_eV": 2.199, "highest_filled_state_shares": {"O": 0.95, "Si": 0.0, "Hf": 0.05, "Sc": 0.0, "V": 0.0}, "lowest_empty_state_shares": {"O": 0.27, "Si": 0.0, "Hf": 0.03, "Sc": 0.0, "V": 0.7}, "threshold_shift_V": -0.281, "largest_force_left_eV_per_angstrom": 0.43, "dopants": {"Sc": {"effective_coordination_number": 4.85, "oxygen_bond_angstrom": 2.079, "share_of_its_oxygens_on_Si": 0.19, "share_of_its_oxygens_on_Hf": 0.69}, "V": {"effective_coordination_number": 3.89, "oxygen_bond_angstrom": 1.725, "share_of_its_oxygens_on_Si": 0.06, "share_of_its_oxygens_on_Hf": 0.69}}, "Si_O_Si_bridges": 45, "oxygens_on_one_Si": 6, "O_O_bonds": 0}, "structure_from_the_learned_potentials": {"cell_angstrom": [10.5, 10.5, 29.0], "elements": "O Si O Si O O O Si Si Si Si O O O O O O O Si O O O O O O O O Si Si O O O Si Si Si Si O O O O O Si O Si Si O O Si O O O Si Si Si O O Si O O O O O O O O O O Si Si O O Si O O O O Hf O Hf O Hf O O O O O O O Hf O O O O Hf O Hf Hf Hf Hf Hf O O O O O O O O Hf Hf O O O O O O O O Hf Hf O O Hf O Hf O O Hf O Hf O Hf O O Hf O Hf O Hf Hf O Hf O O Sc O V O V O O O O O O O V Sc O Sc O Sc V O O O O O", "tags": "111000110111011110001100110111010010110011110001111000000001000001000001122112111111121221121221221122221211112111222112122222222112112122121122111111111111111111111111", "positions_angstrom": [[7.588, 6.471, 12.708], [7.936, 0.455, 13.154], [7.202, 2.483, 9.994], [8.991, 2.382, 6.218], [5.299, 9.043, 7.117], [9.316, 6.219, 5.132], [6.519, 0.334, 13.949], [9.219, 10.088, 10.759], [4.609, 7.704, 7.7], [2.729, 1.066, 12.293], [8.218, 2.937, 11.205], [2.795, 1.476, 10.688], [9.418, 9.768, 7.479], [1.78, 9.808, 9.707], [7.286, 5.564, 9.882], [1.579, 1.813, 13.095], [4.24, 5.13, 9.487], [3.86, 3.095, 8.005], [1.38, 1.75, 6.576], [6.755, 5.609, 5.124], [0.062, 10.443, 11.598], [4.622, 7.667, 9.329], [10.026, 8.776, 5.13], [5.055, 3.831, 5.865], [4.104, 0.964, 13.126], [8.865, 0.696, 9.648], [8.08, 2.36, 7.571], [4.343, 6.46, 10.387], [0.284, 4.53, 10.162], [0.746, 5.276, 11.52], [10.437, 7.407, 7.329], [7.383, 4.106, 11.943], [5.292, 5.45, 5.798], [2.692, 6.386, 6.149], [2.543, 0.689, 9.266], [8.342, 5.941, 8.757], [5.469, 6.155, 11.482], [9.843, 5.557, 9.316], [0.071, 2.704, 6.49], [8.96, 0.892, 5.513], [1.713, 4.172, 9.402], [1.287, 9.434, 11.218], [9.713, 3.354, 10.638], [1.589, 6.562, 11.968], [9.948, 10.167, 5.981], [8.339, 5.241, 7.317], [8.464, 3.611, 5.298], [7.669, 1.438, 8.845], [8.055, 9.869, 11.888], [1.084, 6.133, 16.18], [6.922, 6.414, 15.565], [4.161, 2.634, 6.483], [5.199, 0.071, 7.632], [8.218, 5.172, 5.698], [0.951, 0.298, 5.978], [2.693, 2.35, 5.811], [10.4, 7.28, 5.698], [2.547, 5.174, 7.242], [3.906, 0.121, 8.61], [9.794, 8.847, 9.862], [8.208, 7.57, 8.598], [5.4, 6.366, 7.165], [3.919, 6.022, 5.114], [6.625, 0.3, 8.339], [1.715, 1.569, 8.14], [8.336, 1.839, 12.38], [4.995, 1.237, 6.506], [9.597, 8.398, 8.329], [3.162, 4.442, 8.569], [3.12, 7.67, 7.043], [1.366, 6.71, 5.297], [6.982, 5.58, 11.473], [3.12, 6.071, 19.82], [1.865, 9.781, 23.881], [1.866, 6.283, 23.886], [10.017, 8.634, 17.784], [2.284, 7.772, 19.887], [1.863, 2.78, 23.882], [6.462, 2.892, 18.419], [10.258, 3.441, 15.055], [3.997, 0.648, 19.75], [2.322, 8.227, 17.787], [10.313, 0.978, 18.003], [5.471, 2.95, 20.215], [2.888, 0.519, 17.856], [4.27, 4.533, 21.872], [5.64, 1.037, 18.192], [9.519, 4.539, 21.871], [3.016, 8.032, 23.457], [6.666, 3.002, 16.387], [0.24, 9.712, 20.154], [9.523, 8.031, 21.872], [2.931, 8.65, 15.079], [3.012, 1.031, 23.454], [6.791, 1.034, 22.069], [1.045, 7.65, 15.036], [0.43, 9.781, 22.352], [5.68, 6.283, 22.356], [1.086, 10.032, 17.664], [9.413, 8.167, 19.629], [9.516, 1.038, 21.869], [1.545, 4.533, 22.067], [9.556, 9.785, 23.82], [9.554, 2.786, 23.822], [8.461, 6.236, 20.246], [9.558, 6.283, 23.828], [4.21, 2.267, 16.207], [5.596, 9.979, 20.267], [4.366, 9.646, 13.978], [9.285, 4.21, 19.742], [6.795, 4.534, 22.066], [10.195, 4.513, 18.12], [0.096, 2.762, 20.281], [3.006, 6.681, 11.202], [4.266, 1.032, 21.872], [7.117, 6.282, 23.885], [4.307, 9.784, 23.83], [2.476, 9.868, 12.277], [3.888, 4.284, 19.617], [8.262, 1.033, 23.454], [2.824, 9.676, 20.119], [4.307, 6.28, 23.825], [8.266, 8.032, 23.456], [1.55, 8.032, 22.066], [3.012, 4.53, 23.456], [7.114, 2.785, 23.883], [6.797, 8.031, 22.068], [5.676, 2.784, 22.356], [7.116, 9.782, 23.882], [9.554, 0.998, 19.779], [5.72, 6.141, 20.16], [5.678, 9.782, 22.357], [7.56, 4.766, 18.454], [8.228, 9.919, 19.691], [0.427, 2.783, 22.353], [0.479, 6.855, 20.091], [8.264, 4.533, 23.455], [1.541, 1.032, 22.065], [0.763, 4.269, 16.532], [0.429, 6.284, 22.356], [4.842, 9.871, 15.862], [6.584, 9.685, 18.516], [4.272, 8.038, 21.875], [4.304, 2.782, 23.824], [0.295, 1.668, 14.552], [3.093, 2.456, 19.339], [6.341, 6.584, 13.99], [8.17, 2.496, 19.445], [2.902, 2.277, 17.228], [9.637, 7.939, 14.791], [1.531, 2.118, 16.233], [4.897, 8.636, 18.07], [5.475, 8.047, 13.65], [7.465, 7.737, 18.467], [2.558, 4.011, 17.578], [1.735, 6.599, 13.539], [7.093, 6.23, 19.233], [5.668, 4.81, 16.074], [9.09, 0.379, 14.311], [9.144, 9.435, 15.847], [0.863, 7.929, 11.512], [6.081, 1.02, 15.896], [3.867, 8.267, 16.752], [4.315, 6.735, 16.417], [0.669, 9.932, 15.76], [7.461, 10.275, 16.772], [5.337, 5.232, 14.096], [5.106, 4.415, 18.037]]}, "structure_after_r2SCAN": {"cell_angstrom": [10.5, 10.5, 29.0], "elements": "O Si O Si O O O Si Si Si Si O O O O O O O Si O O O O O O O O Si Si O O O Si Si Si Si O O O O O Si O Si Si O O Si O O O Si Si Si O O Si O O O O O O O O O O Si Si O O Si O O O O Hf O Hf O Hf O O O O O O O Hf O O O O Hf O Hf Hf Hf Hf Hf O O O O O O O O Hf Hf O O O O O O O O Hf Hf O O Hf O Hf O O Hf O Hf O Hf O O Hf O Hf O Hf Hf O Hf O O Sc O V O V O O O O O O O V Sc O Sc O Sc V O O O O O", "tags": "111000110111011110001100110111010010110011110001111000000001000001000001122112111111121221121221221122221211112111222112122222222112112122121122111111111111111111111111", "positions_angstrom": [[7.768, 6.582, 12.44], [8.565, 0.78, 13.209], [7.233, 2.492, 10.004], [8.991, 2.382, 6.218], [5.299, 9.043, 7.117], [9.316, 6.219, 5.132], [7.194, 0.806, 14.106], [9.369, 10.163, 10.746], [4.609, 7.704, 7.7], [3.105, 1.109, 12.23], [8.254, 3.079, 11.144], [2.936, 1.503, 10.63], [9.418, 9.768, 7.479], [1.878, 9.791, 9.737], [7.255, 5.52, 9.83], [2.22, 2.085, 13.115], [4.278, 5.135, 9.447], [3.86, 3.095, 8.005], [1.38, 1.75, 6.576], [6.755, 5.609, 5.124], [0.236, 10.654, 11.455], [4.727, 7.698, 9.308], [10.026, 8.776, 5.13], [5.055, 3.831, 5.865], [4.604, 0.928, 12.801], [8.871, 0.694, 9.628], [8.08, 2.36, 7.571], [4.355, 6.489, 10.315], [0.315, 4.683, 10.157], [0.75, 5.437, 11.536], [10.437, 7.407, 7.329], [7.314, 4.149, 11.928], [5.292, 5.45, 5.798], [2.692, 6.386, 6.149], [2.567, 0.7, 9.259], [8.342, 5.941, 8.757], [5.434, 6.214, 11.47], [9.874, 5.703, 9.308], [0.071, 2.704, 6.49], [8.96, 0.892, 5.513], [1.728, 4.24, 9.431], [1.419, 9.562, 11.282], [9.705, 3.533, 10.526], [1.699, 6.676, 11.923], [9.948, 10.167, 5.981], [8.339, 5.241, 7.317], [8.464, 3.611, 5.298], [7.67, 1.439, 8.846], [8.408, 10.064, 12.075], [2.24, 6.886, 16.093], [7.75, 6.532, 15.362], [4.161, 2.634, 6.483], [5.199, 0.071, 7.632], [8.218, 5.172, 5.698], [0.951, 0.298, 5.978], [2.693, 2.35, 5.811], [10.4, 7.28, 5.698], [2.547, 5.174, 7.242], [3.906, 0.121, 8.61], [9.841, 8.857, 9.874], [8.208, 7.57, 8.598], [5.4, 6.366, 7.165], [3.919, 6.022, 5.114], [6.625, 0.3, 8.339], [1.715, 1.569, 8.14], [8.687, 2.094, 12.321], [4.995, 1.237, 6.506], [9.597, 8.398, 8.329], [3.162, 4.442, 8.569], [3.12, 7.67, 7.043], [1.366, 6.71, 5.297], [6.945, 5.627, 11.419], [4.451, 6.943, 19.832], [3.171, 10.633, 23.957], [3.172, 7.135, 23.962], [11.285, 9.529, 17.802], [3.642, 8.687, 20.02], [3.169, 3.632, 23.958], [7.791, 3.657, 18.484], [11.234, 4.072, 15.214], [5.259, 1.602, 19.82], [3.488, 9.145, 17.979], [11.679, 1.834, 18.135], [6.766, 3.702, 20.292], [4.104, 1.415, 17.928], [5.576, 5.385, 21.948], [6.866, 1.797, 18.259], [10.826, 5.39, 21.947], [4.322, 8.884, 23.533], [7.809, 3.59, 16.466], [1.523, 10.521, 20.277], [10.829, 8.883, 21.948], [3.817, 9.34, 15.186], [4.318, 1.883, 23.53], [8.097, 1.886, 22.144], [2.171, 8.128, 14.686], [1.736, 10.633, 22.428], [6.987, 7.134, 22.432], [2.306, 10.907, 17.471], [10.756, 8.992, 19.673], [10.822, 1.889, 21.945], [2.851, 5.385, 22.143], [10.862, 10.637, 23.896], [10.86, 3.637, 23.898], [9.813, 7.046, 20.259], [10.864, 7.135, 23.904], [5.431, 2.986, 16.032], [6.851, 10.871, 20.351], [5.375, 10.182, 14.145], [10.661, 5.009, 19.774], [8.101, 5.386, 22.142], [11.627, 5.237, 18.166], [1.415, 3.573, 20.375], [2.914, 6.796, 10.875], [5.572, 1.884, 21.948], [8.423, 7.134, 23.961], [5.613, 10.636, 23.906], [2.567, 10.015, 12.342], [5.288, 5.182, 19.766], [9.568, 1.885, 23.53], [4.158, 10.602, 20.264], [5.613, 7.132, 23.901], [9.572, 8.884, 23.532], [2.856, 8.884, 22.142], [4.318, 5.382, 23.532], [8.42, 3.637, 23.959], [8.103, 8.883, 22.144], [6.983, 3.636, 22.432], [8.422, 10.633, 23.958], [10.864, 1.786, 19.869], [7.069, 6.893, 20.218], [6.984, 10.634, 22.433], [8.917, 5.518, 18.508], [9.509, 10.717, 19.716], [1.733, 3.635, 22.429], [1.823, 7.719, 20.175], [9.57, 5.385, 23.531], [2.847, 1.884, 22.141], [1.954, 4.995, 16.435], [1.735, 7.136, 22.432], [5.814, 10.489, 16.086], [7.792, 10.391, 18.66], [5.578, 8.89, 21.951], [5.61, 3.634, 23.9], [1.06, 2.239, 14.642], [4.373, 3.471, 19.238], [6.888, 6.872, 13.971], [9.513, 3.298, 19.488], [4.115, 3.092, 17.128], [10.814, 8.594, 14.815], [2.73, 2.831, 16.196], [6.114, 9.255, 18.286], [6.223, 8.464, 13.753], [8.781, 8.504, 18.487], [3.965, 4.857, 17.132], [2.322, 6.659, 13.395], [8.437, 6.988, 19.25], [6.329, 5.062, 16.088], [9.783, 0.865, 14.281], [10.233, 10.037, 15.905], [0.943, 8.099, 11.737], [7.172, 1.644, 16.074], [5.014, 9.02, 16.973], [5.36, 7.51, 16.513], [1.51, 11.023, 15.687], [8.564, 10.906, 16.846], [5.72, 5.706, 14.201], [6.43, 5.164, 18.117]]}, "run_times": ["melt and quench of 2 cells with the learned potential PET-MAD, 64 runs (168 atoms): 1,994 to 5,073 s each on 4 vCPUs (AMD EPYC, Intel Xeon).", "r²SCAN relaxation, 128 runs (168 atoms): 128 to 999 s each on 16 vCPUs (AMD EPYC, Intel Xeon).", "HSE06 single point, 4 runs (168 atoms): 721 to 1,553 s each on 16 vCPUs (AMD EPYC, Intel Xeon)."]}